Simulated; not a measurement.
{"formula": "InAl3As4", "space_group": "P-43m", "property": "a dopant's or impurity's charge states, levels and formation energy", "of": {"defect": "Fe on Al's site"}, "series": ["Guests on Al's site in InAl3As4 (P-43m)", "Fe on Al's site in different crystals"], "results": {"r²SCAN": {"method": {"name": "r²SCAN supercell at one k-point, searched from several starting structures in PBEsol, corrected for its size, and set against HSE06's band edges, with the energies of the states that are stable or nearly so from a larger supercell of 96 atoms", "program": "VASP 6.6.1 for the supercells and the alignment of the band edges, and our DFT code for the host's permittivities, gap in HSE06 and competing phases, with our own scripts for the search, the relaxations and the size correction", "known_error": "As it's run here, against 45 measured levels of 3d metals on a site (19 in Si or Ge), this method was 0.21 eV off on average, or 17% of the gap (101% at worst), and mostly too high, where guessing mid-gap is 24% off. Any that it didn't find in the gap (8) count as at its edge. That missed our pass mark, since it often mistook the change from one guest to another. As it's run here, 30 levels of 3d metals were 0.19 eV from measured ones on average, or 22% of their mean depth, and mostly too high. Any that it didn't find in the gap (1) count as at its edge. The tests of the method as it's run here weren't blind: the calculation, and our rules for which values count, were refined after results on those cases had been seen, though nothing was fitted to them. With earlier builds and no larger supercell, a blind test passed our mark on 28 levels of Ti to Cu, nearly all in tetrahedral semiconductors, whose depths were 0.18 eV from measured ones on average (21% of the mean depth), though both in gaps of over 3.5 eV were 0.8 eV too high. Formation energies were checked only for 8 interstitial 3d metals in Si, and were 0.43 eV (16%) from measured ones on average, and mostly too low.", "formation_energies": "They are VASP's, all lowered by 0.01 eV, which is our DFT code's difference from it on single points at a charge of −1, each with its own elements. That is because VASP's PAW files here are lighter."}, "values": {"host_band_gap_in_HSE06_eV": 2.15, "stable_charges": [0, -1], "transition_levels": [{"charges": "0/-1", "above_valence_band_eV": 1.06, "below_conduction_band_eV": 1.09}], "formation_energy_with_fermi_level_at_valence_band_top_eV": {"+1": 1.0, "0": 0.93, "-1": 1.99, "-2": 4.21}, "formation_energy_with_fermi_level_in_mid_gap_eV": 0.92, "growth_for_these_energies": {"favours_the_defect": "most", "chemical_potentials_from_elements_at_0_K_eV": {"Fe": -0.04, "Al": -1.07}, "in_equilibrium_with": ["the phases into which the crystal would decompose, in its place", "solid FeAs from the Materials Project", "solid AlAs from the Materials Project"]}, "unpaired_electrons": {"0": 5, "-1": 4}}, "bader_charges": {"method": "Bader's partition of r²SCAN's density in our DFT code, on VASP's structures and spins, in units of e. They are usually much smaller than formal charges.", "by_the_cell's_charge": {"0": {"guest": 0.88, "atom_that_it_replaces": 2.09, "nearest_neighbours": [{"element": "As", "count": 4, "mean_charge": -1.48, "in_the_perfect_crystal": -1.78}]}, "−1": {"guest": 0.76, "atom_that_it_replaces": 2.09, "nearest_neighbours": [{"element": "As", "count": 4, "mean_charge": -1.56, "in_the_perfect_crystal": -1.78}]}}}, "second_code": {"method": "Our DFT code repeated the stable states in r²SCAN as single points on VASP's structures and spins, with its own PAW files and its own energies of the elements. It then searched each for a lower electronic state, with the spin free and the atoms held. The structures, the band edges, any change in a larger supercell and any hydrogen-like estimate are taken from the first calculation, so those aren't checked.", "levels_above_valence_band": {"(0/−1)": {"VASP_eV": 1.06, "dft_eV": 1.05, "difference_as_percent_of_the_gap": -0.4}}, "formation_energy_from_the_elements_in_mid_gap": {"VASP_eV": 1.96, "dft_eV": 1.95, "difference_as_percent": -0.7}, "search_by_charge": {"0": "It found no state more than 0.05 eV lower.", "−1": "It found no state more than 0.05 eV lower."}}}, "HSE06": {"method": {"name": "HSE06 supercell at one k-point, with the atoms relaxed from where r²SCAN left them after a search in PBEsol, and corrected for its size, with r²SCAN's changes of energy in a larger supercell of 96 atoms", "program": "Our DFT code, after the semilocal runs in VASP 6.6.1, with our own scripts for the search, the relaxations and the size correction", "known_error": "As it's run here, against 45 measured levels of 3d metals on a site (19 in Si or Ge), this method was 0.18 eV off on average, or 16% of the gap (101% at worst), where guessing mid-gap is 24% off. Any that it didn't find in the gap (7) count as at its edge. That missed our pass mark, since it often mistook the change from one guest to another. As it's run here, 30 levels of 3d metals were 0.18 eV from measured ones on average, or 21% of their mean depth. Any that it didn't find in the gap (5) count as at its edge. The tests of the method as it's run here weren't blind: the calculation, and our rules for which values count, were refined after results on those cases had been seen, though nothing was fitted to them."}, "values": {"host_band_gap_eV": 2.15, "stable_charges": [0, -1], "transition_levels": [{"charges": "0/-1", "above_valence_band_eV": 0.66, "below_conduction_band_eV": 1.5}], "capture_of_a_carrier": {"charge_before": 0, "captures": "electron", "zero_phonon_line_eV": 1.5, "relaxation_energy_eV": 0.12, "mean_phonon_energy_meV": null, "huang_rhys_factor": null, "classical_barrier_to_nonradiative_capture_eV": null, "emission_peak_if_radiative_eV": 1.38, "emission_width_at_300_K_eV": 0.19}}}, "DD-RSH-CAM": {"method": {"name": "DD-RSH-CAM supercell at one k-point, with the atoms relaxed from where r²SCAN left them after a search in PBEsol, and corrected for its size, with r²SCAN's changes of energy in a larger supercell of 96 atoms", "program": "Our DFT code, after the semilocal runs in VASP 6.6.1, with our own scripts for the search, the relaxations and the size correction", "known_error": "As it's run here, against 42 measured levels of 3d metals on a site (19 in Si or Ge), this method was 0.23 eV off on average, or 19% of the gap (89% at worst), where guessing mid-gap is 24% off. Any that it didn't find in the gap (7) count as at its edge. That missed our pass mark, since it often mistook the change from one guest to another. It gave no value for 3 more. As it's run here, 27 levels of 3d metals were 0.44 eV from measured ones on average, or 51% of their mean depth. We count that as a miss. Any that it didn't find in the gap (7) count as at its edge. It gave no value for 3 more, which may be the harder ones. The tests of the method as it's run here weren't blind: the calculation, and our rules for which values count, were refined after results on those cases had been seen, though nothing was fitted to them."}, "values": {"host_band_gap_eV": 2.26, "stable_charges": [0, -1], "transition_levels": [{"charges": "0/-1", "above_valence_band_eV": 0.66, "below_conduction_band_eV": 1.6}], "capture_of_a_carrier": {"charge_before": 0, "captures": "electron", "zero_phonon_line_eV": 1.6, "relaxation_energy_eV": 0.14, "mean_phonon_energy_meV": 35, "huang_rhys_factor": 3.9, "classical_barrier_to_nonradiative_capture_eV": 3.92, "emission_peak_if_radiative_eV": 1.46, "emission_width_at_300_K_eV": 0.21}}}}, "formation_energy_from_the_elements_in_mid_gap": {"about": "The guest comes from its element at 0 K, and any atom that it replaces returns to its own, so no compound limits their chemical potentials. The Fermi level is in the middle of HSE06's gap, and each method has its own lowest charge there. The elements have r²SCAN's structures and magnetic orders in each method, but for weak moments and moves worth under 0.05 eV, and any change that r²SCAN found in a larger supercell is added in each. Unless it's noted otherwise, the r²SCAN and rev-vdW-DF2 values are VASP's, shifted by our DFT code's difference from it on single points in r²SCAN. The HSE06 value comes from the same code and supercells as its levels, with no dispersion forces. The rev-vdW-DF2 value comes from single points in VASP on r²SCAN's structures and spins, at each charge within 0.5 eV of the lowest in r²SCAN. HSE06's and rev-vdW-DF2's formation energies haven't been checked against measurements. HSE06's value rests on elemental Fe, and a hybrid is poorly suited to a magnetic metal.", "r²SCAN": {"program": "VASP, shifted towards our DFT code", "charge": -1, "energy_eV": 1.95}, "HSE06": {"program": "our DFT code", "charge": -1, "energy_eV": 1.21, "by_charge_with_fermi_level_at_valence_band_top_eV": {"0": 1.62, "−1": 2.28}}, "rev-vdW-DF2": {"program": "VASP, shifted towards our DFT code", "charge": -1, "energy_eV": 2.23}, "agreement": {"on_the_sign": "they agree", "spread_eV": 1.02, "spread_as_percent_of_the_mean_size": 57}}, "explaining_quantities": {"about": "These are for the first supercell, and the charges that came out stable, except those whose energy is only an estimate. Each functional relaxes from the last one's structure, and stops once it's predicted to gain under 8 meV more (16 in r²SCAN, after its first step), so distances may be a few hundredths of an Å off its own minimum, or still the last one's. One k-point can split bonds that should be equal, by as much as 6% for a soft centre in a narrow gap, and so a splitting of that size doesn't show a real distortion. A guest's move off its site may be false too. Orbitals are Kohn–Sham ones at the supercell's one k-point, which misses the band edges, and count from that functional's own valence-band top with no correction for the cell's charge, so they aren't transition levels. The nearest atoms needn't all be bonded.", "host_band_edges_on_r²SCAN's_structure_with_the_mean_potentials_aligned": {"r²SCAN": {"valence_band_top_eV": 0.0, "conduction_band_bottom_eV": 1.87}, "HSE06": {"valence_band_top_eV": -0.21, "conduction_band_bottom_eV": 1.94}}, "host_static_permittivity_in_r²SCAN_principal_values": [11.2, 11.2, 11.2], "r²SCAN": {"moments_and_shares": "within VASP's atomic spheres", "nearest_atoms_of_the_replaced_atom_Å": {"As": [2.47, 2.47, 2.47, 2.47]}, "by_charge": {"0": {"nearest_atoms_Å": {"As": [2.44, 2.44, 2.45, 2.45]}, "guest_off_its_site_Å": 0.0, "largest_move_of_a_host_atom_Å": 0.03, "the_cell's_moment_μB": 5, "moment_on_the_guest_μB": 3.63, "highest_filled_orbital": {"eV": -0.2, "percent_on_the_guest": 16}, "lowest_empty_orbital": {"eV": 0.91, "percent_on_the_guest": 80}}, "-1": {"nearest_atoms_Å": {"As": [2.45, 2.45, 2.46, 2.46]}, "guest_off_its_site_Å": 0.0, "largest_move_of_a_host_atom_Å": 0.06, "the_cell's_moment_μB": 4, "moment_on_the_guest_μB": 3.31, "highest_filled_orbital": {"eV": 0.78, "percent_on_the_guest": 93}, "lowest_empty_orbital": {"eV": 1.68, "percent_on_the_guest": 87}}}}, "HSE06": {"moments_and_shares": "Hirshfeld's and Voronoi's, in our DFT code", "nearest_atoms_of_the_replaced_atom_Å": {"As": [2.47, 2.47, 2.47, 2.47]}, "by_charge": {"0": {"nearest_atoms_Å": {"As": [2.46, 2.46, 2.47, 2.47]}, "guest_off_its_site_Å": 0.0, "largest_move_of_a_host_atom_Å": 0.04, "the_cell's_moment_μB": 5, "moment_on_the_guest_μB": 3.9, "highest_filled_orbital": {"eV": -0.34, "percent_on_the_guest": 6}, "lowest_empty_orbital": {"eV": 1.55, "percent_on_the_guest": 56}}, "-1": {"nearest_atoms_Å": {"As": [2.49, 2.49, 2.49, 2.49]}, "guest_off_its_site_Å": 0.0, "largest_move_of_a_host_atom_Å": 0.05, "the_cell's_moment_μB": 4, "moment_on_the_guest_μB": 3.56, "highest_filled_orbital": {"eV": -0.08, "percent_on_the_guest": 11}, "lowest_empty_orbital": {"eV": 2.58, "percent_on_the_guest": 10}}}}, "DD-RSH-CAM": {"moments_and_shares": "Hirshfeld's and Voronoi's, in our DFT code", "nearest_atoms_of_the_replaced_atom_Å": {"As": [2.47, 2.47, 2.47, 2.47]}, "by_charge": {"0": {"nearest_atoms_Å": {"As": [2.49, 2.49, 2.5, 2.5]}, "guest_off_its_site_Å": 0.0, "largest_move_of_a_host_atom_Å": 0.04, "the_cell's_moment_μB": 5, "moment_on_the_guest_μB": 4.29, "highest_filled_orbital": {"eV": -0.41, "percent_on_the_guest": 3}, "lowest_empty_orbital": {"eV": 2.1, "percent_on_the_guest": 57}}, "-1": {"nearest_atoms_Å": {"As": [2.53, 2.53, 2.53, 2.53]}, "guest_off_its_site_Å": 0.0, "largest_move_of_a_host_atom_Å": 0.07, "the_cell's_moment_μB": 4, "moment_on_the_guest_μB": 3.78, "highest_filled_orbital": {"eV": -0.16, "percent_on_the_guest": 8}, "lowest_empty_orbital": {"eV": 2.69, "percent_on_the_guest": 2}}}}}, "structure": {"host": {"relaxed_in": "r²SCAN", "relaxed_by": "our DFT code", "cell": {"a": 5.781}, "sites": [["In", "1a", 0, 0, 0], ["Al", "3c", 0, 0.5, 0.5], ["As", "4e", 0.2605, 0.2605, 0.2605]], "starting_structure": "an ordered model of a disordered alloy, made by putting other elements into a structure from the Materials Project or the Crystallography Open Database and relaxing it with the learned potential PET-OMat"}, "defect_in_r²SCAN": {"supercell_vectors_Å": [[-5.781, -5.781, 5.781], [-5.781, 5.781, 5.781], [-5.781, 0.0, -11.561]], "the_16_nearest_atoms_from_the_guest_by_charge_Å": {"0": [["As", 1.5, -1.36, -1.36], ["As", -1.5, -1.36, 1.37], ["As", 1.51, 1.36, 1.36], ["As", -1.51, 1.37, -1.36], ["In", 0.01, 2.87, 2.87], ["In", 0.01, -2.88, 2.87], ["In", 0.0, 2.87, -2.88], ["In", 0.0, -2.88, -2.88], ["Al", -2.89, -2.89, 0.0], ["Al", -2.9, 0.0, -2.89], ["Al", -2.89, 0.0, 2.89], ["Al", 2.9, -2.89, 0.0], ["Al", 2.9, 0.0, 2.88], ["Al", -2.9, 2.89, 0.0], ["Al", 2.9, 0.0, -2.89], ["Al", 2.9, 2.89, -0.01]], "-1": [["As", 1.52, -1.36, -1.36], ["As", -1.52, -1.36, 1.36], ["As", 1.53, 1.36, 1.35], ["As", -1.53, 1.37, -1.36], ["In", 0.03, 2.86, 2.85], ["In", -0.02, 2.86, -2.86], ["In", -0.02, -2.86, 2.85], ["In", 0.03, -2.86, -2.86], ["Al", -2.89, 0.03, -2.88], ["Al", 2.9, 0.03, 2.88], ["Al", -2.9, -0.02, 2.88], ["Al", 2.9, -0.02, -2.88], ["Al", -2.89, 2.89, -0.02], ["Al", -2.9, -2.89, 0.03], ["Al", 2.9, -2.89, -0.04], ["Al", 2.9, 2.89, 0.01]]}}}, "notes": {"on all the methods": ["Charges from +3 to −3 were calculated, in a supercell of 48 atoms whose images lie 10.0 Å apart. There, at one mean-value k-point, away from Γ, VASP relaxed 52 defect structures with PBEsol, and then, with r²SCAN, the best at each charge that the defect held. A relaxation stops, often at its first step in the second functional, once it is predicted to gain under 4 meV more in the first or 8 meV in the second (16 after its first step), and that gain is counted. One that runs out of steps may have up to 50 meV left. The size correction (after Kumagai and Oba) uses a static permittivity of 11.2. Of the structures in PBEsol, 16 began from random distortions, at charges of +1, 0, −1 and −2. Where PBEsol left other forms near the best there, the lowest few were relaxed in r²SCAN too. That stage found no clearly lower state that is counted.", "Only the nearest neighbours are listed, so longer bonds may be left out.", "Every value leaves out spin–orbit coupling, which in r²SCAN narrows the host's gap by 0.10 eV (5%).", "The host was relaxed with its symmetry kept. On a coarser k-mesh that both codes took, VASP's gap with the supercell's PAW files differs from our DFT code's in HSE06 by +0.001 eV (+0.0%), and in DD-RSH-CAM by +0.015 eV (+0.7%).", "DD-RSH-CAM's share of exact exchange comes from the electronic permittivity in r²SCAN, and wasn't made self-consistent. Fitted to the screening in the random-phase approximation on r²SCAN's bands, its inverse range is 1.19 Å⁻¹.", "The search can still miss a lower structure. In 91 settled defects of a random sample, twelve further random starting structures at each charge that they held lowered the least energy at some Fermi level by over 0.1 eV in 11, in r²SCAN's first supercell. The median of those falls was 0.4 eV (17% of the gap), and the largest 1.9 eV. Counting unstable charges too, 27 of 424 states fell by over 0.1 eV. This record's values include no such further random structures.", "To scale any error here, 0.1 eV is 4.6% of this crystal's gap in HSE06. The tests and other runs of ours that the methods' notes cite mostly used earlier builds of the programs."], "on r²SCAN": ["Aligned by the mean electrostatic potential, HSE06's valence-band top lies 0.21 eV below r²SCAN's, and its conduction-band bottom 0.07 eV above r²SCAN's, whose gap is 1.87 eV with the supercell's settings. Unless it is said below, a deep level stays put while those edges move, so its depth changes by that edge's shift.", "With r²SCAN, VASP also relaxed the states that are stable or nearly so in a larger supercell, of 96 atoms whose images lie 14.2 Å apart, and corrected them likewise. That changed their energies by −0.04 eV at 0, −0.01 eV at −1 and −0.05 eV at −2. One more state was run in that cell, but at a charge of +1, a carrier that was held in the first cell didn't stay localised there by our test, which can be too strict, so its energy is less sure. The results include those changes, while the structures and the relaxation that follows a capture are the first cell's. Any other charge takes the change of the nearest one that was repeated. Counting from the valence-band top, the first cell alone gave (0/−1) at 1.03 eV.", "No positive state was found to be stable in the gap (though the crossing (+1/0) lies only 0.07 eV inside the valence band).", "At a charge of −1, with four unpaired electrons and 94% of the atoms' spin on one Fe, it has 4 As at 2.45 Å, where Al had 4 As at 2.47 Å. At a charge of 0, with five unpaired electrons and 86% of the atoms' spin on one Fe, it has 4 As at 2.45 Å, where Al had 4 As at 2.47 Å.", "These energies put the crystal 11 meV per atom above its competing phases of other formulas, which is within the functional's error, so it is taken as level with them, which narrows the chemical potentials' range or fixes them.", "The atoms then move, by 1.0 amu^½ Å in mass-weighted distance, and give 0.14 eV to phonons, so the emission peaks at 0.95 eV. Of that relaxation, 0.04 eV is the correction for the cell's size, mostly for the ions' polarisation beyond it. The motion and its forces are only those within the cell. By the forces that set off that motion, the phonons' mean energy is 28 meV, and so the Huang–Rhys factor is 5.1. That makes the band 0.15 eV wide at half its height in the cold, and 0.21 eV at 300 K. The two states' parabolas cross 1.6 eV up, which is the classical barrier to capture without light. Any error in HSE06's gap passes into these energies. Stiff modes rule the phonons' mean energy, so the Huang–Rhys factor is a lower bound. This isn't the light of a transition within Fe's own d or f shells, which wasn't calculated. In our tests of an earlier version of this method in GaN, emission peaks were 0.15 to 0.9 eV too low, or 4 to 26% of its gap.", "Where Fe has a partly filled d or f shell, its levels are less sure, since r²SCAN misplaces such a shell.", "With the Fermi level at the valence-band top, the formation energy is 2.19 eV at a charge of +3. By these runs that charge is never stable, and in a larger cell the defect may not keep it.", "With the Fermi level less than 0.16 eV below the conduction-band bottom its energy is below zero, so it would form until it had pushed the Fermi level back.", "At a charge of +2, where it isn't stable, the last carriers may be the band's own, which only so small a cell holds near the defect.", "The chemical potentials rest on energies at 0 K in r²SCAN, by our DFT code, of the elements, the host and any competing phases, each relaxed within its symmetry and searched for lower magnetic states in small cells. Those phases were picked from lists of known and predicted crystals by earlier calculations and learned potentials' estimates, so one may have been missed. Unmeasured cells that seem to be only the host with a little of the guest weren't counted.", "The formation energy depends only on the difference between the two chemical potentials, and other pairs may give the same."], "on HSE06": ["Our DFT code then relaxed the perfect cell and six of the defect's structures in HSE06, on the same lattice. The perfect cell's atoms moved by up to 0.01 Å, which gained 0.00 eV, and the defect's structures were given the same moves beforehand. The valence-band top and the gap of 2.15 eV are HSE06's by our DFT code for the crystal's own cell, whose atoms were relaxed likewise, but on a k-mesh and with its symmetry kept. That hardly changed the gap.", "At each structure's end our DFT code searched for a lower electronic state, with the net spin free. The atoms were held in that search, so it can miss a state that is lower only once they have moved. For the states that count it found none more than 0.03 eV lower.", "With r²SCAN, VASP also relaxed the states that are stable or nearly so in a larger supercell, of 96 atoms whose images lie 14.2 Å apart, and corrected them likewise. That changed their energies by −0.04 eV at 0, −0.01 eV at −1 and −0.05 eV at −2. One more state was run in that cell, but at a charge of +1, a carrier that was held in the first cell didn't stay localised there by our test, which can be too strict, so its energy is less sure. HSE06 wasn't run in that cell, and its energies at those charges are given the same changes. Any other charge takes the change of the nearest one that was repeated.", "As the Fermi level rises through the gap, the defect's charge goes from 0 to −1. (0/−1) lies 0.66 eV above the valence-band top and 1.50 eV below the conduction-band bottom. No positive state was found to be stable in the gap (though the crossing (+1/0) lies only 0.29 eV inside the valence band).", "Counting from the valence-band top, the study from r²SCAN's energies, in the same gap, has (0/−1) at 1.06 eV.", "At a charge of −1, with four unpaired electrons and 89% of the atoms' spin on one Fe, it has 4 As at 2.49 Å, where Al had 4 As at 2.47 Å. At a charge of 0, with five unpaired electrons and 78% of the atoms' spin on one Fe, it has 4 As at 2.46 Å, where Al had 4 As at 2.47 Å.", "The defect's own relaxation in HSE06 gained 0.05 eV at +3, 0.06 eV at +2, 0.05 eV at +1, 0.01 eV at 0, 0.03 eV at −1 and 0.03 eV at −2.", "At a charge of 0 the defect can capture an electron from the conduction-band bottom, which frees 1.50 eV. The atoms then move, by 1.1 amu^½ Å in mass-weighted distance, and give 0.12 eV to phonons, so the emission peaks at 1.38 eV. Of that relaxation, 0.04 eV is the correction for the cell's size, mostly for the ions' polarisation beyond it. The motion and its forces are only those within the cell. They relax too little within the cell for the phonons' energy to be told from noise, but by a classical estimate the band is 0.19 eV wide at half its height at 300 K. As it came, that energy is 35 meV, for a Huang–Rhys factor of 3.4, which is only for information. The two states' parabolas cross 4.0 eV up, which is the classical barrier to capture without light. Any error in HSE06's gap passes into these energies. This isn't the light of a transition within Fe's own d or f shells, which wasn't calculated. With so little relaxation the barrier can't be told from noise either. This hybrid's light, as it's calculated here, wasn't checked against measurement.", "Where Fe has a partly filled d or f shell, its levels are less sure, since its starting structures and spins come from semilocal functionals, and a hybrid too can misplace such a shell."], "on DD-RSH-CAM": ["Our DFT code then relaxed the perfect cell and six of the defect's structures in DD-RSH-CAM, on the same lattice. The perfect cell's atoms hardly moved. The valence-band top and the gap of 2.26 eV are DD-RSH-CAM's by our DFT code for the crystal's own cell, whose atoms were relaxed likewise, but on a k-mesh and with its symmetry kept. That hardly changed the gap. DD-RSH-CAM's share of exact exchange falls from 100% at short range to 11% at long range, which is the inverse of the crystal's electronic permittivity, and is half way between at 0.4 Å.", "At each structure's end our DFT code searched for a lower electronic state, with the net spin free. The atoms were held in that search, so it can miss a state that is lower only once they have moved. For the states that count it found none more than 0.03 eV lower.", "With r²SCAN, VASP also relaxed the states that are stable or nearly so in a larger supercell, of 96 atoms whose images lie 14.2 Å apart, and corrected them likewise. That changed their energies by −0.04 eV at 0, −0.01 eV at −1 and −0.05 eV at −2. One more state was run in that cell, but at a charge of +1, a carrier that was held in the first cell didn't stay localised there by our test, which can be too strict, so its energy is less sure. DD-RSH-CAM wasn't run in that cell, and its energies at those charges are given the same changes. Any other charge takes the change of the nearest one that was repeated.", "As the Fermi level rises through the gap, the defect's charge goes from 0 to −1. (0/−1) lies 0.66 eV above the valence-band top and 1.60 eV below the conduction-band bottom. No positive state was found to be stable in the gap (though the crossing (+1/0) lies only 0.32 eV inside the valence band).", "Counting from the valence-band top, the study from r²SCAN's energies, in HSE06's gap of 2.2 eV, has (0/−1) at 1.06 eV.", "At a charge of −1, with four unpaired electrons and 94% of the atoms' spin on one Fe, it has 4 As at 2.53 Å, where Al had 4 As at 2.47 Å. At a charge of 0, with five unpaired electrons and 86% of the atoms' spin on one Fe, it has 4 As at 2.49 Å, where Al had 4 As at 2.47 Å.", "In DD-RSH-CAM some of the charge is in a band at a charge of −2, so that state is left out.", "The defect's own relaxation in DD-RSH-CAM gained 0.21 eV at +3, 0.23 eV at +2, 0.16 eV at +1, 0.04 eV at 0 and 0.11 eV at −1.", "At a charge of 0 the defect can capture an electron from the conduction-band bottom, which frees 1.60 eV. The atoms then move, by 1.2 amu^½ Å in mass-weighted distance, and give 0.14 eV to phonons, so the emission peaks at 1.46 eV. Of that relaxation, 0.05 eV is the correction for the cell's size, mostly for the ions' polarisation beyond it. The motion and its forces are only those within the cell. By the forces that set off that motion, the phonons' mean energy is 35 meV, and so the Huang–Rhys factor is 3.9. That makes the band 0.16 eV wide at half its height in the cold, and 0.21 eV at 300 K. The two states' parabolas cross 3.9 eV up, which is the classical barrier to capture without light. Any error in DD-RSH-CAM's gap passes into these energies. Stiff modes rule the phonons' mean energy, so the Huang–Rhys factor is a lower bound. This isn't the light of a transition within Fe's own d or f shells, which wasn't calculated. This hybrid's light, as it's calculated here, wasn't checked against measurement.", "Where Fe has a partly filled d or f shell, its levels are less sure, since its starting structures and spins come from semilocal functionals, and a hybrid too can misplace such a shell."]}, "run_times": ["HSE06 single point, with a search for lower states, in our DFT code, 2 runs (48 atoms): 164 to 492 s each on 8 vCPUs (AMD EPYC).", "HSE06 relaxation, with a search for lower states, in our DFT code, 7 runs (48 atoms): 103 to 803 s each on 8 vCPUs (AMD EPYC, Intel Xeon).", "HSE06 band edges of the host in our DFT code, 2 runs (8 atoms): 9 to 19 s each on 16 vCPUs (AMD EPYC, Intel Xeon).", "HSE06 relaxation of the host's own cell in our DFT code (8 atoms): 13 s on 8 vCPUs (AMD EPYC).", "DD-RSH-CAM single point, with a search for lower states, in our DFT code, 2 runs (48 atoms): 295 to 988 s each on 8 vCPUs (Intel Xeon).", "DD-RSH-CAM relaxation, with a search for lower states, in our DFT code, 7 runs (48 atoms): 132 to 3,210 s each on 8 vCPUs (AMD EPYC).", "DD-RSH-CAM band edges of the host in our DFT code, 2 runs (8 atoms): 11 to 12 s each on 16 vCPUs (AMD EPYC).", "DD-RSH-CAM relaxation of the host's own cell in our DFT code (8 atoms): 19 s on 8 vCPUs (AMD EPYC).", "HSE06 single point of a reference in our DFT code, 2 runs (1 atoms): 7 to 43 s each on 8 vCPUs (AMD EPYC).", "r²SCAN single point, with a search for lower states, in our DFT code, 3 runs (48 atoms): 41 to 224 s each on 8 vCPUs (AMD EPYC, Intel Xeon).", "r²SCAN single point of a reference in our DFT code, 2 runs (1 atoms): 3 to 4 s each on 8 vCPUs (AMD EPYC)."]}